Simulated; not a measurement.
{"formula": "Mg3Mn2Ga", "space_group": "Fd-3m", "property": "relaxed structure and formation energy", "method": {"name": "r²SCAN", "program": "dft", "known_error": "On magnetic metals in our tests, it missed measured formation enthalpies by 0.08 eV per atom and volumes by 2% on average. Its competing phases and elements may have used any of our builds. Put on one zero, their energies agreed within 0.13 meV per atom in nine of ten, but about one magnetic run in fifty ended in another state."}, "notes": ["A learned potential took the relaxation's first steps, and DFT finished it. No distortion of lower symmetry was looked for, except any that an order of spins or orbitals brings, so the crystal may be unstable against one.", "The hull is built from a list of measured and predicted phases of these elements, in the same method. Most of those were relaxed by a learned potential and then loosely by DFT, which in a few left the potential's cell as it was.", "In our tests the cohesive energies of 22 transition metals missed by 0.4 eV per atom on average, and a compound carries its elements' errors in proportion.", "The states at the Fermi level are averaged over about 0.1 eV.", "The formation energy is relative to hcp Mg, antiferromagnetic δ-Mn (lower in r²SCAN than its usual form) and α-Ga.", "Our list of phases has no other structure of this formula, so none was compared.", "r²SCAN can give a metal moments that are too large, or that the real one lacks, and can choose the wrong order.", "r²SCAN's large moments on Mn made several metals' volumes over 5% too large in our tests."], "caution": "Some of these results are doubtful; see the notes after them.", "values": {"formation_energy_eV_per_atom": -0.126, "energy_above_hull_meV_per_atom": 0, "cohesive_energy_eV_per_atom": 2.53, "band_gap_eV": 0.0, "states_at_fermi_level_per_eV_per_atom": 0.38, "unenhanced_sommerfeld_coefficient_mJ_per_K2_per_mol_of_atoms": 0.9, "density_g_per_cm3": 3.78, "volume_Å3_per_atom": 18.49, "magnetic_order": "antiferromagnetic", "kind_of_order_is_decided_in_this_method": true, "net_moment_μB_per_formula_unit": 0.0, "dimensions_of_bonding": 3, "is_polar": false, "nearest_neighbours_Å": {"Mn–Ga": 2.6, "Mg–Mn": 2.92}, "neighbours": {"Mg": "4 Mn (2 at 2.92 and 2 at 3.08 Å), 2 Ga at 3.08 Å and 8 Mg (4 at 3.19 and 4 at 3.29 Å)", "Mn": "3 Ga at 2.60 Å, 3 Mn at 2.75 Å and 6 Mg (3 at 2.92 and 3 at 3.08 Å) [icosahedron]", "Ga": "6 Mn at 2.60 Å and 6 Mg at 3.08 Å [icosahedron]"}, "lowest_mixture_of_other_formulas": [{"formula": "Mn3Ga", "space_group": "I4/mmm", "share_of_atoms": 0.444, "formation_energy_eV_per_atom": -0.172, "structure_is_from": "the Materials Project"}, {"formula": "Mg", "share_of_atoms": 0.361}, {"formula": "Mg5Ga2", "space_group": "Ibam", "share_of_atoms": 0.194, "formation_energy_eV_per_atom": -0.142, "structure_is_from": "the Materials Project"}], "energy_above_that_mixture_meV_per_atom": -22}, "structure": {"origin_choice": 2, "cell": {"a": 12.109}, "sites": [["Mg", "48f", 0.4331, 0.125, 0.125], ["Mn", "32e", 0.2054, 0.2054, 0.2054], ["Ga", "16c", 0, 0, 0]], "relaxed_in": "r²SCAN", "before_relaxation": {"source": "a guess, made by putting other elements into another crystal's structure, and relaxing or resizing it with learned potentials", "space_group": "Fd-3m", "origin_choice": 2, "cell": {"a": 12.096}, "sites": [["Mg", "48f", 0.4326, 0.125, 0.125], ["Mn", "32e", 0.2056, 0.2056, 0.2056], ["Ga", "16c", 0, 0, 0]]}}, "notes_on_the_results": {"notes": ["The relaxed crystal is itself among the listed phases, one built by analogy with a form of Mg₃Ni₂Ga.", "In its magnetic order, a distortion strains the crystal by up to 0.5% and shifts atoms by up to 0.03 Å, which is averaged out in the structure that is given."]}, "run_times": {"relaxation_and_ground_state": ["The learned potential PET-OMat, first guess at the structure, which DFT may not use (24 atoms): 8 s on 4 vCPUs (Intel Xeon).", "r²SCAN single point, 3 runs (24 atoms, spin-polarised): from 14 s (3×3×3 k-mesh) to 40 s (4×4×4 k-mesh, light settings) on 4 vCPUs (Intel Xeon), summing to 86 s.", "r²SCAN single point, 20 runs (spin-polarised): from 14 s (24 atoms, 4×4×4 k-mesh, light settings) to 92 s (96 atoms, 16 k-points, light settings) on 16 vCPUs (Intel Xeon), summing to 10 min.", "r²SCAN relaxation, 2 runs (spin-polarised, 5 steps): 29 s (24 atoms, 5×5×5 k-mesh) and 39 s (48 atoms, 49 k-points) on 16 vCPUs.", "r²SCAN single point with band energies (48 atoms, 108 k-points, bands at 35 k-points, spin-polarised): 1.8 min on 16 vCPUs (Intel Xeon).", "Together these used 3.6 vCPU-hours."]}}